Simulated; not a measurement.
{"formula": "Na2Y2UTe6", "space_group": "C2/m", "property": "refractive index and optical absorption", "method": {"name": "r²SCAN+rVV10 by independent particles, moved to HSE06's gap, without excitons, local fields, phonons or spin–orbit coupling", "program": "dft", "known_error": "We have no test on magnets, and in our tests on 54 other crystals with direct gaps over 1.2 eV, it missed the refractive index measured below the gap by 3% on average."}, "notes": ["Spin–orbit coupling, which is left out, splits a partly filled f shell, and may change the gap and this spectrum markedly.", "The onsets share the error of HSE06's gap. We have no test on such magnets, and in our tests on four magnetic dioxides of actinides HSE06 missed the measured gap by 0.3 eV on average.", "The remaining notes are on the crystal's structure and ground state.", "A partly filled 5f shell has several states in r²SCAN, and a calculation can end in one that is up to 0.1 eV per atom above the lowest, with another gap and another ranking of the magnetic orders.", "The ground state's moments on uranium are the spins alone, without the orbital moments that spin–orbit coupling brings. The real moments on uranium, and their order, may be quite different, or they may vanish.", "With moments on an open 5f shell, the gap in r²SCAN+rVV10 was typically one to two thirds of HSE06's in our tests, both without spin–orbit coupling, which may narrow them.", "With spin–orbit coupling a gap in r²SCAN+rVV10 is usually too narrow, so it needn't be nearer the real one than the gap without.", "r²SCAN+rVV10 can choose the wrong magnetic order, or give one to a crystal that really has none."], "caution": "Some of these results are doubtful; see the notes after them.", "values": {"refractive_index_at_long_wavelengths": 2.59, "electronic_permittivity": 6.71, "refractive_index_at_589_nm": 2.93, "refractive_index_at_589_nm_by_polarisation": {"perpendicular to the ab plane": 2.62, "at 27° from b": 3.05, "at 27° from a": 3.1}, "birefringence_at_long_wavelengths": 0.252, "birefringence_at_589_nm": 0.482, "abbe_number": null, "onset_of_direct_absorption_at_1_per_μm_eV": 1.79, "onset_above_band_gap_eV": 0.12, "onset_of_direct_absorption_at_10_per_μm_eV": 2.43, "direct_absorption_at_589_nm_per_μm": 0.17, "efficiency_of_an_ideal_solar_cell_0.5_μm_thick_by_direct_absorption_percent": 18.4}, "structure": {"cell": {"a": 7.58, "b": 13.105, "c": 7.863, "beta": 108.71}, "sites": [["Na", "4g", 0, 0.1673, 0], ["Y", "4h", 0, 0.332, 0.5], ["U", "2c", 0, 0, 0.5], ["Te", "4i", 0.2541, 0, 0.2645], ["Te", "8j", 0.2473, 0.1647, 0.738]], "relaxed_in": "r²SCAN+rVV10", "starting_structure": "a calculated one from the Alexandria database"}, "ground_state": {"method": "r²SCAN+rVV10", "program": "dft", "energy_above_hull_meV_per_atom": 45, "magnetic_order": "antiferromagnetic"}, "notes_on_the_results": {"notes": ["Every transition is moved up by 0.98 eV, which makes the least direct gap 1.74 eV, as in HSE06. The band gap in HSE06 is 1.66 eV, and without phonons nothing is absorbed between the two.", "The transition across r²SCAN+rVV10's least direct gap is forbidden or nearly so: its Kane energy 2|p|²/m is under 0.01 eV. The first transition at that point whose mean Kane energy is 1 eV or more lies 1.92 eV higher.", "Some polarisation reaches 1 per μm at 1.76 eV, and each has done so by 1.91 eV. But they don't all reach it at once until 2.35 eV.", "Up to 9 eV, the mean ε₂, smoothed by 0.1 eV, has peaks of 0.28 at 1.9 eV, 9.4 at 4.0 eV and 9.8 at 6.2 eV.", "Light of 589 nm lies above the direct gap, so the index there is the real part of a complex one, which we haven't tested and which can change fast with the wavelength. The mean index rises by 0.2583 from 656 to 486 nm, for an Abbe number of 7.5, which doesn't count, since the crystal absorbs at or near those wavelengths.", "Sunlight (AM1.5G) offers 23.6 mA/cm² above the band gap of 1.66 eV, of which a film 500 nm thick on a mirror, with no reflection at its front, absorbs 14.8 by direct transitions. With only the radiative loss of a perfect absorber with that gap, a film's efficiency would be 18.4%. That is as uncertain as the absorption near the edge.", "The shift exceeds the gap that it corrects, so the strength of the absorption near the edge is uncertain. Where that absorption is strong, the index is uncertain too, even at long wavelengths. In a magnet one shift for all transitions is crude, and those within an ion's own shell, which colour many such crystals, are missing. With uranium, spin–orbit coupling could lower the edge by anything from almost nothing to about 1.2 eV, and no value from this spectrum is corrected for that. If p, d or f levels of uranium and Te form a band edge, spin–orbit coupling mixes them, which can brighten a weak or forbidden transition, though not one that parity forbids, and can shrink the spread between polarisations. r²SCAN+rVV10 misplaces the f levels of uranium, so the transitions from or to them are unreliable.", "The remaining notes are on the crystal's structure and ground state.", "The ground state's band edges weren't searched for again with spin–orbit coupling, so its gap with that may be too wide."]}, "run_times": {"this_property": ["HSE06 single point with band energies, 2 runs (22 atoms, 12 k-points, bands at 9 k-points, spin-polarised): 40 to 63 min each on 32 vCPUs (Intel Xeon).", "PBEsol+U single point, 2 runs (22 atoms, 4 k-points, spin-polarised): 37 s to 9.4 min each on 4 vCPUs (Intel Xeon).", "PBEsol+U search for the lowest filling of the orbitals (22 atoms, 4 k-points, spin-polarised, light settings): 10 min on 4 vCPUs (Intel Xeon).", "r²SCAN+rVV10 single point with independent-particle optics, 2 runs (22 atoms, 64 k-points, spin-polarised): 15 min (1 k-point for the optics, 81 empty bands) and 79 min (171 empty bands, k·p interpolation between the k-points) on 16 vCPUs.", "Together these used 81 vCPU-hours."]}}